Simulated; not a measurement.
{"material": "amorphous SiO₂/largely crystalline HfO₂ with an oxide layer of 50% Sr and 50% V", "family": "dipole layers between amorphous silica and largely crystalline hafnia", "design": {"dopant": "V", "codopant": "Sr", "share": 50}, "added_cations_1e14_per_cm2": {"Sr": 3.63, "V": 3.63}, "method": "Learned potentials made this structure. NEP89 quenched the two films, and PET-MAD relaxed them, and then, with every mass set to 25 u, melted the middle of the stack at 5000 K, held it at 3200 K for 4.5 ps, cooled it to 1400 K in 9 ps and then to 100 K, and relaxed it. r²SCAN at 500 eV (PAW, Γ point, dipole correction) then relaxed it for up to 12 steps, towards 0.12 eV/Å. Atoms tagged 0 stayed where the potentials put them, and those tagged 2 moved as one body. The undoped stacks' and crystalline oxides' values were calculated beforehand in the DFT code, with the same PAW files. A threshold shift is the vacuum step of a blank, which is the same stack with a layer of HfO₂, less this stack's.", "check_against_measurements": "This method missed its check: for six elements, differences between mean shifts were 0.32 V off, where 0.25 was allowed and predicting no change gives 0.44. That supports a large change's direction, and not its size. The other quantities are unchecked. Measured with Sr alone, in other stacks: the most negative of five caps of unknown dose (Kirsch et al., Applied Physics Letters, 2008), whose shifts were 0.25 to 0.6 V in size (Sivasubramani et al., VLSI Symposium 2007). No measured shift was compared for V.", "limits": "There is no silicon channel, gate metal or fixed charge, and the layer was put at the interface by hand. The potentials have no explicit long-range electrostatics. PET-MAD's energies favour large dipoles more than r²SCAN's do, so it probably exaggerates differences between layers. The slab's free faces can set its gap. The melt's height is fixed by an assumed volume for each oxide, which the added thickness mostly repeats.", "note": "This is one small glass. Its step scatters from glass to glass by 0.6 to 1.2 V, depending on the layer, so only the mean of many is a prediction. A state's shares are as the DFT code divides it among the atoms, and another division would give other shares.", "zero_of_the_shifts": "The blank only adds HfO₂ to HfO₂, which should shift nothing, yet its vacuum step lies 0.26 ± 0.05 V from that of the stack with no layer, for an unknown cause. So the zero of these shifts is unsure by about that much, and those from the blank were mostly more negative than the measured ones.", "threshold_shift_of_all_cells_V": {"mean": -0.648, "standard_error": 0.08, "cells": 126, "mean_from_the_stack_with_no_layer": -0.387}, "r2SCAN": {"vacuum_step_hafnia_less_silica_eV": -1.641, "slab_gap_eV": 1.972, "highest_filled_state_shares": {"O": 0.94, "Si": 0.04, "Hf": 0.0, "V": 0.0, "Sr": 0.02}, "lowest_empty_state_shares": {"O": 0.27, "Si": 0.0, "Hf": 0.03, "V": 0.69, "Sr": 0.01}, "threshold_shift_V": -0.362, "largest_force_left_eV_per_angstrom": 0.077, "dopants": {"Sr": {"effective_coordination_number": 6.17, "oxygen_bond_angstrom": 2.591, "share_of_its_oxygens_on_Si": 0.41, "share_of_its_oxygens_on_Hf": 0.27}, "V": {"effective_coordination_number": 3.51, "oxygen_bond_angstrom": 1.699, "share_of_its_oxygens_on_Si": 0.13, "share_of_its_oxygens_on_Hf": 0.4}}, "Si_O_Si_bridges": 45, "oxygens_on_one_Si": 6, "O_O_bonds": 0}, "structure_from_the_learned_potentials": {"cell_angstrom": [10.5, 10.5, 30.0], "elements": "O O Si O Si Si Si O O O O Si O O O O O O O Si O Si O Si O Si Si O O Si O Si O O O O O Si O O Si O Si Si O O Si O O O O Si Si O O O Si O Si O O O O O O O O Si O Si Si O Hf O O Hf O Hf O O Hf O Hf O O O O O Hf Hf O O Hf O O O O Hf O O Hf O O O O O O O Hf Hf O O O O Hf O Hf O Hf Hf O O Hf Hf Hf O O Hf O O Hf O Hf O O O O Hf O Hf O O O O O V O Sr Sr Sr V O O V O O O O O O O V Sr O O O", "tags": "0111000110110110100101010110110110111100010001011111101100011000100111012211111112222121122112112121121111221221212222211222112122222111221121211111111111111111111111", "positions_angstrom": [[1.367, 3.552, 9.159], [0.243, 5.029, 10.856], [6.791, 5.024, 9.673], [4.405, 4.638, 12.092], [2.68, 0.043, 7.364], [1.785, 3.06, 7.663], [7.221, 2.867, 6.048], [4.451, 9.912, 12.871], [9.019, 9.331, 11.088], [1.906, 1.447, 7.596], [6.374, 8.779, 11.306], [4.926, 8.649, 11.988], [5.672, 4.278, 8.751], [2.321, 7.68, 14.189], [4.907, 7.206, 12.786], [3.459, 10.0, 8.71], [4.072, 0.66, 15.208], [0.466, 3.497, 6.738], [2.461, 7.602, 8.69], [0.057, 1.501, 12.597], [6.526, 1.433, 5.647], [8.811, 7.439, 13.82], [8.234, 2.994, 7.4], [7.509, 9.771, 10.727], [9.153, 5.465, 6.67], [5.449, 5.845, 12.087], [7.499, 1.222, 12.96], [6.089, 9.77, 6.881], [7.148, 0.685, 11.463], [4.698, 0.759, 13.75], [8.081, 5.749, 8.989], [0.153, 9.363, 11.047], [10.423, 2.415, 11.197], [5.876, 3.805, 6.261], [8.038, 4.688, 17.188], [1.136, 2.968, 17.028], [5.94, 6.095, 10.569], [0.956, 3.555, 10.71], [10.291, 7.312, 7.983], [7.688, 7.738, 7.458], [4.943, 3.433, 7.572], [9.064, 1.045, 13.18], [8.811, 6.591, 7.791], [9.366, 3.856, 6.518], [3.839, 0.305, 6.216], [3.801, 8.454, 10.839], [5.399, 0.698, 6.613], [2.277, 3.434, 11.641], [9.186, 4.295, 12.814], [6.704, 5.326, 13.002], [0.97, 8.117, 11.751], [10.068, 5.546, 12.21], [7.625, 4.115, 12.39], [5.242, 8.067, 8.671], [7.438, 4.023, 10.788], [0.814, 2.269, 13.744], [3.756, 8.474, 9.242], [8.5, 3.417, 5.128], [6.584, 8.789, 8.048], [4.189, 2.133, 13.024], [9.076, 6.804, 12.237], [1.533, 9.385, 7.068], [3.312, 3.668, 7.361], [7.314, 9.8, 9.097], [5.745, 9.009, 15.928], [0.505, 9.265, 9.46], [5.182, 1.82, 7.803], [0.971, 7.628, 13.293], [7.114, 2.787, 13.09], [3.404, 3.553, 12.777], [1.046, 8.33, 8.246], [0.67, 0.124, 11.915], [8.388, 9.589, 23.337], [4.89, 0.524, 24.864], [1.384, 0.205, 17.284], [1.433, 10.487, 19.439], [1.42, 9.284, 21.157], [4.797, 5.312, 19.47], [8.374, 9.284, 21.162], [4.822, 9.268, 21.202], [10.122, 2.657, 20.723], [10.135, 5.457, 23.056], [1.384, 4.338, 23.341], [3.138, 0.201, 23.053], [3.136, 5.448, 23.046], [6.636, 6.311, 19.211], [10.138, 0.206, 23.045], [5.187, 4.689, 17.348], [1.375, 5.308, 19.557], [6.638, 6.924, 24.438], [1.386, 0.523, 24.866], [3.1, 9.211, 19.14], [4.886, 0.054, 19.59], [1.383, 2.965, 24.815], [3.095, 3.955, 19.18], [1.562, 5.69, 16.074], [4.883, 2.966, 24.819], [8.478, 5.314, 19.471], [3.136, 2.922, 22.859], [6.715, 3.748, 19.204], [6.66, 2.53, 20.833], [8.385, 5.777, 24.872], [4.0, 6.497, 15.711], [10.126, 9.337, 19.258], [1.408, 4.062, 21.19], [1.315, 1.512, 20.842], [10.136, 8.18, 22.858], [6.637, 8.178, 22.855], [6.636, 7.806, 20.741], [10.138, 6.927, 24.444], [4.887, 5.775, 24.86], [4.848, 6.76, 20.939], [10.138, 2.93, 22.858], [8.478, 1.46, 20.905], [3.138, 6.922, 24.434], [3.137, 8.174, 22.85], [10.138, 1.673, 24.439], [6.639, 0.205, 23.047], [6.638, 1.671, 24.443], [3.121, 2.642, 20.731], [8.363, 4.051, 21.154], [8.388, 0.523, 24.865], [1.387, 9.588, 23.337], [3.137, 1.671, 24.443], [10.14, 7.924, 20.709], [3.173, 1.255, 19.202], [8.386, 8.218, 24.811], [3.126, 7.893, 20.712], [4.886, 8.216, 24.808], [8.389, 2.965, 24.813], [4.886, 4.334, 23.34], [6.638, 5.453, 23.049], [8.387, 4.34, 23.343], [6.611, 1.156, 19.351], [6.601, 9.159, 19.299], [7.583, 10.427, 17.196], [1.389, 8.217, 24.81], [4.888, 9.588, 23.337], [4.905, 4.059, 21.114], [8.281, 10.445, 19.426], [1.389, 5.776, 24.867], [10.062, 1.338, 18.897], [6.632, 2.926, 22.862], [8.427, 6.756, 20.936], [10.172, 6.495, 19.136], [0.228, 1.57, 17.202], [4.854, 1.522, 21.073], [10.173, 4.052, 15.201], [3.529, 2.461, 16.877], [6.536, 6.722, 15.445], [6.63, 3.764, 17.424], [10.167, 4.026, 19.263], [8.823, 6.181, 14.835], [6.176, 0.054, 16.32], [3.008, 4.28, 14.207], [1.384, 6.751, 20.979], [0.806, 5.947, 13.244], [6.36, 2.382, 16.541], [3.107, 6.454, 19.128], [10.229, 8.302, 14.051], [7.494, 8.279, 13.936], [2.673, 5.955, 14.914], [3.21, 9.092, 16.317], [4.934, 0.266, 17.53], [6.372, 0.67, 14.073], [9.534, 1.677, 16.123]]}, "structure_after_r2SCAN": {"cell_angstrom": [10.5, 10.5, 30.0], "elements": "O O Si O Si Si Si O O O O Si O O O O O O O Si O Si O Si O Si Si O O Si O Si O O O O O Si O O Si O Si Si O O Si O O O O Si Si O O O Si O Si O O O O O O O O Si O Si Si O Hf O O Hf O Hf O O Hf O Hf O O O O O Hf Hf O O Hf O O O O Hf O O Hf O O O O O O O Hf Hf O O O O Hf O Hf O Hf Hf O O Hf Hf Hf O O Hf O O Hf O Hf O O O O Hf O Hf O O O O O V O Sr Sr Sr V O O V O O O O O O O V Sr O O O", "tags": "0111000110110110100101010110110110111100010001011111101100011000100111012211111112222121122112112121121111221221212222211222112122222111221121211111111111111111111111", "positions_angstrom": [[1.367, 3.552, 9.159], [0.124, 4.986, 10.805], [6.791, 5.023, 9.666], [4.366, 4.666, 12.02], [2.68, 0.043, 7.364], [1.785, 3.06, 7.663], [7.221, 2.867, 6.048], [4.323, 9.9, 12.728], [9.013, 9.298, 11.08], [1.906, 1.447, 7.596], [6.375, 8.793, 11.323], [4.915, 8.618, 11.96], [5.672, 4.278, 8.751], [2.349, 7.493, 14.13], [4.941, 7.201, 12.796], [3.459, 10.0, 8.71], [3.916, 0.649, 15.011], [0.466, 3.497, 6.738], [2.461, 7.602, 8.69], [0.022, 1.449, 12.608], [6.526, 1.433, 5.647], [8.843, 7.436, 13.864], [8.234, 2.994, 7.4], [7.512, 9.767, 10.715], [9.153, 5.465, 6.67], [5.444, 5.842, 12.068], [7.45, 1.182, 12.907], [6.089, 9.77, 6.881], [7.153, 0.708, 11.381], [4.618, 0.738, 13.586], [8.081, 5.749, 8.989], [0.144, 9.334, 11.043], [10.408, 2.381, 11.215], [5.876, 3.805, 6.261], [7.49, 4.512, 16.803], [0.629, 2.707, 16.95], [5.967, 6.105, 10.567], [0.901, 3.542, 10.694], [10.291, 7.312, 7.983], [7.688, 7.738, 7.458], [4.943, 3.433, 7.572], [9.013, 0.988, 13.131], [8.811, 6.591, 7.791], [9.366, 3.856, 6.518], [3.839, 0.305, 6.216], [3.797, 8.349, 10.823], [5.399, 0.698, 6.613], [2.203, 3.476, 11.648], [9.13, 4.263, 12.803], [6.666, 5.279, 13.0], [0.964, 8.074, 11.727], [10.007, 5.505, 12.186], [7.576, 4.072, 12.374], [5.242, 8.067, 8.671], [7.412, 3.998, 10.773], [0.755, 2.168, 13.805], [3.756, 8.474, 9.242], [8.5, 3.417, 5.128], [6.584, 8.789, 8.048], [4.184, 2.11, 12.82], [9.058, 6.79, 12.275], [1.533, 9.385, 7.068], [3.312, 3.668, 7.361], [7.314, 9.8, 9.097], [5.367, 8.934, 15.513], [0.505, 9.265, 9.46], [5.182, 1.82, 7.803], [0.99, 7.512, 13.239], [7.084, 2.748, 13.087], [3.411, 3.54, 12.691], [1.046, 8.33, 8.246], [0.658, 0.086, 11.925], [7.857, 9.196, 23.092], [4.359, 0.132, 24.619], [0.865, -0.07, 17.02], [0.906, 10.154, 19.172], [0.894, 8.93, 20.9], [4.184, 4.994, 19.204], [7.839, 8.899, 20.92], [4.289, 8.895, 20.963], [9.584, 2.302, 20.485], [9.605, 5.064, 22.811], [0.853, 3.945, 23.096], [2.607, -0.192, 22.808], [2.606, 5.056, 22.801], [6.085, 5.879, 18.996], [9.607, -0.186, 22.8], [4.666, 4.129, 17.285], [0.823, 4.966, 19.335], [6.107, 6.532, 24.193], [0.855, 0.13, 24.62], [2.579, 8.887, 18.886], [4.345, -0.293, 19.381], [0.853, 2.572, 24.57], [2.517, 3.642, 18.969], [1.472, 5.435, 15.99], [4.352, 2.574, 24.574], [7.958, 4.962, 19.258], [2.605, 2.53, 22.614], [6.615, 3.238, 18.862], [6.148, 2.182, 20.58], [7.854, 5.384, 24.626], [3.922, 6.314, 15.793], [9.606, 9.005, 19.018], [0.863, 3.691, 20.959], [0.783, 1.148, 20.588], [9.606, 7.787, 22.613], [6.106, 7.785, 22.61], [6.089, 7.42, 20.498], [9.607, 6.534, 24.198], [4.356, 5.383, 24.615], [4.281, 6.402, 20.698], [9.607, 2.538, 22.612], [7.963, 1.094, 20.679], [2.607, 6.529, 24.189], [2.606, 7.782, 22.605], [9.608, 1.28, 24.194], [6.108, -0.187, 22.802], [6.107, 1.278, 24.198], [2.585, 2.279, 20.478], [7.847, 3.695, 20.955], [7.858, 0.131, 24.62], [0.856, 9.196, 23.092], [2.607, 1.279, 24.198], [9.601, 7.577, 20.458], [2.658, 0.926, 18.948], [7.856, 7.826, 24.566], [2.573, 7.554, 20.464], [4.356, 7.824, 24.563], [7.858, 2.572, 24.568], [4.356, 3.941, 23.095], [6.107, 5.06, 22.804], [7.857, 3.948, 23.098], [6.068, 0.772, 19.171], [6.07, 8.76, 19.052], [7.198, 10.104, 17.058], [0.859, 7.824, 24.564], [4.358, 9.195, 23.092], [4.452, 3.681, 20.772], [7.755, 10.089, 19.195], [0.858, 5.383, 24.622], [9.528, 1.017, 18.645], [6.101, 2.534, 22.617], [7.896, 6.391, 20.703], [9.633, 6.168, 18.88], [-0.292, 1.304, 16.978], [4.312, 1.167, 20.854], [9.862, 3.989, 15.205], [2.989, 2.327, 16.551], [6.497, 6.744, 15.428], [6.238, 3.418, 17.163], [9.631, 3.692, 19.036], [8.812, 6.182, 14.875], [5.799, -0.114, 16.167], [3.078, 4.153, 14.185], [0.834, 6.394, 20.759], [0.782, 5.85, 13.172], [6.058, 2.019, 16.285], [2.529, 6.147, 18.886], [10.31, 8.218, 14.068], [7.564, 8.322, 13.99], [2.648, 5.784, 14.913], [2.845, 9.022, 16.086], [4.502, -0.064, 17.327], [6.264, 0.594, 13.913], [9.043, 1.534, 15.885]]}, "run_times": ["melt and quench of 2 cells with the learned potential PET-MAD, 64 runs (166 atoms): 2,007 to 5,670 s each on 4 vCPUs (AMD EPYC, Intel Xeon).", "r²SCAN relaxation, 128 runs (166 atoms): 115 to 1,144 s each on 16 vCPUs (AMD EPYC, Intel Xeon).", "HSE06 single point, 4 runs (166 atoms): 723 to 1,045 s each on 16 vCPUs (AMD EPYC, Intel Xeon)."]}